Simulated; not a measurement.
{"formula": "Al2Mo3O12", "space_group": "Pbcn", "property": "point defect", "of": {"defect": "interstitial H"}, "method": {"name": "DD-RSH-CAM supercell at one k-point, with the atoms held where r²SCAN left them after a search in PBEsol, and corrected for its size", "program": "VASP 6.6.1, with our DFT code for the band gap and the permittivities, and pydefect 0.10.1 for the correction", "known_error": "This sort of defect wasn't checked systematically, but donors' levels deeper than 0.1 eV were 0.4 eV from measured ones on average, and anion vacancies' 0.2 eV."}, "notes": ["Charges from +1 to −1 were calculated, in a supercell of 68 atoms whose images lie 9.0 Å apart. There, at one mean-value k-point, away from Γ, VASP relaxed eleven defect structures with PBEsol, and then, with r²SCAN, the best at each charge that the defect held. A relaxation stops, often at its first step in the second functional, once it is predicted to gain under 4 meV more in the first or 8 meV in the second, and that gain is counted. One that runs out of steps may have up to 50 meV left. The size correction (after Kumagai and Oba) uses a static permittivity of 6.3 to 6.7 by axis.", "VASP then ran DD-RSH-CAM on three of the defect's structures and on the perfect cell, with the atoms held. Those are the states that were stable in r²SCAN or might become so, and the hybrid hasn't tested any other charge. The valence-band top is the perfect cell's highest level, moved by r²SCAN's step from its k-point to the true top, and the gap of 7.5 eV is DD-RSH-CAM's by our DFT code. DD-RSH-CAM's share of exact exchange falls from 100% at short range to 33% at long range, which is the inverse of the crystal's electronic permittivity, and is half way between at 0.4 Å. Where a band edge is made of d levels whose shell isn't full, DD-RSH-CAM's gap can be far too wide: by 1 to 3 eV in the monoxides from MnO to NiO (Liu et al., 2020, J. Phys.: Condens. Matter 32, 015502). In our tests it is 0.7 eV too wide in TiO₂, whose shell is empty, and in LiCoO₂, whose cobalt has no moment, it is 6.5 eV where HSE06 gives 4.2.", "Only its likeliest places were calculated, so a lower one may have been missed. Only the nearest neighbours are listed, so longer bonds may be left out.", "The remaining notes are on the crystal's structure and ground state.", "In a wide-gap oxide of Ti, V, Nb, Ta, Mo or W, the gap in r²SCAN is typically 0 to 15% below the measured edge of absorption, by our tests."], "caution": "Some of these results are doubtful; see the notes after them.", "structure": {"cell": {"a": 12.541, "b": 9.048, "c": 9.13}, "sites": [["Al", "8d", 0.1195, 0.2502, 0.0356], ["Mo", "4c", 0, 0.5242, 0.25], ["Mo", "8d", 0.1452, 0.1019, 0.3799], ["O", "8d", 0.0208, 0.1796, 0.4239], ["O", "8d", 0.0628, 0.3652, 0.8825], ["O", "8d", 0.0965, 0.4102, 0.1667], ["O", "8d", 0.1401, 0.0906, 0.9069], ["O", "8d", 0.1722, 0.1365, 0.1935], ["O", "8d", 0.2439, 0.1802, 0.4929]], "relaxed_in": "r²SCAN", "starting_structure": "a calculated one from the Materials Project"}, "values": {"host_band_gap_eV": 7.47, "stable_charges": [1, 0, -1], "transition_levels": [{"charges": "+1/0", "above_valence_band_eV": 4.86, "below_conduction_band_eV": 2.61}, {"charges": "0/-1", "above_valence_band_eV": 7.15, "below_conduction_band_eV": 0.32}]}, "ground_state": {"method": "r²SCAN", "program": "our DFT code", "energy_above_hull_meV_per_atom": 0, "magnetic_order": "none"}, "notes_on_the_results": {"notes": ["As the Fermi level rises through the gap, the defect's charge goes from +1 to 0, then −1. (+1/0) lies 4.86 eV above the valence-band top and 2.61 eV below the conduction-band bottom. (0/−1) lies 7.15 eV above the valence-band top and 0.32 eV below the conduction-band bottom.", "Counting from the valence-band top, the study from r²SCAN's energies, in HSE06's gap of 5.3 eV, has (+1/0) at 3.85 eV; (0/−1) at 4.78 eV. That puts (+1/0) 1.44 eV and (0/−1) 0.50 eV below HSE06's conduction-band bottom.", "At a charge of +1, it has 1 O at 1.00 Å. At a charge of 0, with one unpaired electron and 85% of the atoms' spin on one Mo, it has 1 O at 0.99 Å. At a charge of −1, it has 2 Mo at 2.04 Å and 4 O at 2.37 to 2.40 Å.", "At a charge of +1, DD-RSH-CAM leaves a force of 1.1 eV/Å, net of any in the perfect cell, on an atom, so that state might gain up to some tenths of an eV by relaxing.", "In the study in r²SCAN, the last electron at a charge of −1 is bound hardly more deeply, if at all, than one that traps itself in the perfect crystal, which gains 0.88 eV with its self-interaction avoided. So it may belong or pass to the host, and that charge may not be stable."]}, "run_times": {"this_property": ["Our DFT code, r²SCAN DFPT permittivity and Born charges with their ground state (68 atoms, 8 k-points, further k-points of its own for the field's response): 70 s on 16 vCPUs (AMD EPYC).", "Our DFT code, RPA@r²SCAN dielectric matrix at one q-point with its ground state (68 atoms, 1 k-point, 4,322 empty bands, 100 eV screening cutoff): 6.1 min on 16 vCPUs (AMD EPYC).", "Our DFT code, DD-RSH-CAM single point (68 atoms, 4 k-points): 4.2 min on 32 vCPUs (AMD EPYC).", "Our DFT code, DD-RSH-CAM's screened stand-in single point with band energies (68 atoms, 4 k-points, bands at 2 k-points): 6.2 min on 32 vCPUs (AMD EPYC).", "Our DFT code, r²SCAN single point (68 atoms, 8 k-points): 30 s on 4 vCPUs (Intel Xeon).", "Our DFT code, HSE06 single point with band energies (68 atoms, 4 k-points, bands at 2 k-points): 4.0 min on 32 vCPUs (AMD EPYC).", "Our DFT code, r²SCAN single point with band energies (68 atoms, 24 k-points, bands at 4 k-points): 24 s on 16 vCPUs (AMD EPYC).", "Our DFT code, r²SCAN DFPT Γ-point phonons, permittivity and Born charges with their ground state (68 atoms, 8 k-points, further k-points of its own for the field's response): 5.5 min on 16 vCPUs (AMD EPYC).", "pydefect, finite-size charge corrections, 13 runs: 3 s each on 4 vCPUs, summing to 39 s.", "Its runs, timed or not, include those on the perfect crystal, and the semilocal search for the defect's structures."]}}